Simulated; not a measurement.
{"formula": "FeZrTe", "space_group": "F-43m", "property": "Mössbauer parameters", "of": {"nucleus": "57Fe"}, "method": {"name": "r²SCAN", "program": "dft", "known_error": "In our tests its isomer shifts missed 37 measured ones by 0.07 mm/s on average, and its splittings were typically a quarter off, but far more in FeSi, FeP and FeSe and where d orbitals are nearly degenerate."}, "notes": ["The parameters are for atoms at rest. Velocities are for the γ ray of 14.41 keV.", "The isomer shift is against α-iron, at room temperature, from the density at the nucleus by a straight line that is fitted to the measured shifts of 37 sites.", "The values leave out spin–orbit coupling.", "The remaining notes are on the crystal's structure and ground state.", "The gap in r²SCAN is typically 20 to 30% too narrow, by our tests.", "r²SCAN puts the magnetic metals Cr, Fe and Co too low in energy beside many of their compounds, so this crystal's energy above the hull may be too high."], "structure": {"cell": {"a": 6.056}, "sites": [["Fe", "4a", 0, 0, 0], ["Zr", "4c", 0.25, 0.25, 0.25], ["Te", "4d", 0.75, 0.75, 0.75]], "relaxed_in": "r²SCAN", "starting_structure": "a calculated one from the Alexandria database"}, "values": {"sites": {"Fe": {"isomer_shift_mm_per_s": 0.31, "quadrupole_splitting_mm_per_s": 0}}}, "ground_state": {"method": "r²SCAN", "program": "dft", "energy_above_hull_meV_per_atom": 250, "magnetic_order": "none"}, "notes_on_the_results": {"notes": ["By Löwdin's projections, Fe's d orbitals hold 7.27 electrons. These counts move charge from anions to cations, so they compare only between sites with like neighbours, and to about 0.03 electron."]}, "run_times": {"this_property": ["r²SCAN single point with electric field gradients (3 atoms, 9×9×9 k-mesh): 5 s on 4 vCPUs (AMD EPYC).", "r²SCAN single point (3 atoms, 9×9×9 k-mesh): 5 s on 4 vCPUs (AMD EPYC).", "Together these used 40 vCPU-seconds."]}}